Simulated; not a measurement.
{"formula": "Sm2CoScO6", "space_group": "P2_1/c", "property": "relaxed structure and formation energy", "method": {"name": "r²SCAN", "program": "our DFT code", "known_error": "On compounds of trivalent lanthanides with 4f in the core in our tests, it missed measured volumes by 1.5% and five formation enthalpies by 0.1 eV per atom on average. Its competing phases and elements may have used any of our builds. Put on one zero, their energies agreed within 0.13 meV per atom in nine of ten, but about one magnetic run in fifty ended in another state."}, "notes": ["A learned potential took the relaxation's first steps, and DFT finished it. No distortion of lower symmetry was looked for, except any that an order of spins or orbitals brings, so the crystal may be unstable against one.", "The hull is built from a list of measured and predicted phases of these elements, in the same method. Most of those were relaxed by a learned potential and then loosely by DFT, which in a few left the potential's cell as it was.", "A label such as O1 counts that element's sites, in the structure's order.", "Our list of phases has no other structure of this formula, so none was compared.", "Sm is calculated as trivalent, with its 4f electrons held in the core, so their moment and levels are left out. Its PAW file is pslibrary's, regenerated with an added f projector that was set by agreement with VASP.", "Holding 4f in the core leaves false steps in formation energy from one lanthanide to the next. In our tests against measurement, and relative to La₂O₃, the sesquioxides in plain r²SCAN are bound too weakly by 0.4 eV for each Pr, 0.25 for Nd and 0.1 for Sm, and too strongly by up to 0.1 for Tb to Er and 0.2 for Tm. Gd's and Lu's, with 4f in the valence, are 0.15 and 0.2 too weak on that scale. The steps are smaller in alloys. The energy above the hull mostly cancels these steps. A frozen 4f shell overstates the lanthanides' contraction. In our r²SCAN tests against measured cells, insulators' volumes were typically 2% too large with Pr or Nd and 1 to 2% too small with Dy to Tm, against 0.5% too large with Y, La or Lu. Sm's empty 4f level may really lie below the conduction band, and narrow the gap.", "The gap in r²SCAN is usually too narrow, unless a real 4f level lies inside it."], "values": {"formation_energy_eV_per_atom": -3.189, "energy_above_hull_meV_per_atom": 9, "band_gap_eV": 2.05, "gap_is_direct": false, "least_direct_gap_eV": 2.1, "density_g_per_cm3": 7.21, "volume_Å3_per_atom": 11.52, "magnetic_order_without_4f_moments": "none", "list_of_orders": [{"order": "no moments", "energy_meV_per_magnetic_atom": -158}, {"order": "spins opposed in all of the Co–Co pairs at 5.45 Å, all at 5.51 Å and none at 5.76 Å (2.9 μB on Co)", "energy_meV_per_magnetic_atom": -10.9}, {"order": "spins opposed in none of the Co–Co pairs at 5.45 Å, half at 5.51 Å and all at 5.76 Å (2.9 μB on Co)", "energy_meV_per_magnetic_atom": -9.4}, {"order": "spins opposed in all of the Co–Co pairs at 5.45 Å, none at 5.51 Å and none at 5.76 Å (2.9 μB on Co)", "energy_meV_per_magnetic_atom": -8.9}, {"order": "parallel spins (3.0 μB on Co)", "energy_meV_per_magnetic_atom": 0}], "dimensions_of_bonding": 3, "is_polar": false, "nearest_neighbours_Å": {"Co–O": 1.92, "Sc–O": 2.06, "Sm–O": 2.32}, "neighbours": {"Sm": "8 O at 2.32 to 2.72 Å [1 more O at 3.14 Å]", "Co": "6 O (2 at 1.92, 2 at 1.93 and 2 at 1.94 Å) [CoO₆ octahedron]", "Sc": "6 O (2 at 2.06, 2 at 2.07 and 2 at 2.08 Å) [ScO₆ octahedron]", "O1": "1 Co at 1.94 Å, 1 Sc at 2.07 Å (Co–O–Sc 149°) and 3 Sm (1 at 2.36, 1 at 2.54 and 1 at 2.69 Å)", "O2": "1 Co at 1.93 Å, 1 Sc at 2.08 Å (Co–O–Sc 151°) and 3 Sm (1 at 2.35, 1 at 2.55 and 1 at 2.72 Å)", "O3": "1 Co at 1.92 Å, 1 Sc at 2.06 Å (Co–O–Sc 150°) and 2 Sm at 2.32 and 2.39 Å"}, "shortest_distances_of_other_pairs_Å": {"Sm–Co": 3.13, "Sm–Sc": 3.13, "Sm–Sm": 3.76, "Co–Sc": 3.85}, "lowest_mixture_of_other_formulas": [{"formula": "SmCoO3", "space_group": "Pnma", "share_of_atoms": 0.5, "formation_energy_eV_per_atom": -2.572, "structure_is_from": "the Materials Project"}, {"formula": "SmScO3", "space_group": "Pnma", "share_of_atoms": 0.5, "formation_energy_eV_per_atom": -3.825, "structure_is_from": "the Materials Project"}], "energy_above_that_mixture_meV_per_atom": 9}, "structure": {"cell": {"a": 5.378, "b": 5.567, "c": 9.348, "beta": 124.58}, "sites": [["Sm", "4e", 0.2346, 0.0569, 0.7495], ["Co", "2a", 0, 0, 0], ["Sc", "2d", 0.5, 0, 0.5], ["O", "4e", 0.143, 0.2135, 0.4504], ["O", "4e", 0.2396, 0.6965, 0.4523], ["O", "4e", 0.3322, 0.0264, 0.2398]], "relaxed_in": "r²SCAN", "before_relaxation": {"source": "a calculated one from the Alexandria database", "space_group": "P2_1/c", "cell": {"a": 5.419, "b": 5.629, "c": 9.423, "beta": 124.51}, "sites": [["Sm", "4e", 0.2337, 0.0587, 0.7495], ["Co", "2a", 0, 0, 0], ["Sc", "2d", 0.5, 0, 0.5], ["O", "4e", 0.1405, 0.2116, 0.4486], ["O", "4e", 0.2394, 0.696, 0.4503], ["O", "4e", 0.3365, 0.0294, 0.2403]]}}, "notes_on_the_results": {"notes": ["Through its 8 O, Sm shares faces with 1 Co and 1 Sc, edges with 4 Sm, 2 Co and 2 Sc, and corners with 6 Sm, 1 Co and 1 Sc. Through its 6 O, Co shares faces with 2 Sm, edges with 4 Sm, and corners with 2 Sm and 6 Sc. Through its 6 O, Sc shares faces with 2 Sm, edges with 4 Sm, and corners with 2 Sm and 6 Co.", "The formation energy is relative to rhombohedral Sm, ferromagnetic fcc Co (lower in r²SCAN than its usual form), hcp Sc (ferromagnetic in r²SCAN, unlike the real metal; the moments lower that metal by about 40 meV per Sc atom) and O₂ molecules.", "This is the lowest state found from nine collinear starts. The list's distances and energies, per Co, are from rougher runs with fewer k-points, on the structure relaxed from parallel spins. With the two compared states relaxed and with the full k-points, this state lies 554 meV per Co below parallel spins. The list leaves out further states, from −6.4 up.", "The band gap is indirect, from the zone-boundary point k = (0.5, 0.5, −0.5) to Γ. The least direct gap lies at Γ. Here k is in the reciprocal axes of the conventional cell."]}, "run_times": {"relaxation_and_ground_state": ["The learned potential PET-OMat, first guess at the structure, which DFT may not use (20 atoms): 8 s on 4 vCPUs (AMD EPYC).", "Our DFT code, r²SCAN single point, 2 runs (20 atoms): 14 s (60 k-points, light settings) and 25 s (36 k-points, spin-polarised) on 4 vCPUs (Intel Xeon).", "Our DFT code, r²SCAN single point, 13 runs: from 8 s (20 atoms, 64 k-points, spin-polarised, light settings) to 52 s (40 atoms, 30 k-points, spin-polarised, light settings) on 16 vCPUs, summing to 4.8 min.", "Our DFT code, r²SCAN relaxation, 2 runs (20 atoms): 22 s (72 k-points, 6 steps) and 67 s (90 k-points, spin-polarised, 13 steps) on 16 vCPUs (Intel Xeon).", "Our DFT code, r²SCAN single point with band energies, 2 runs (20 atoms, 36 k-points): 10 s (bands at 52 k-points) and 14 s (bands at 97 k-points) on 16 vCPUs (Intel Xeon).", "Our DFT code, r²SCAN single point with band energies (20 atoms, 36 k-points, bands at 10 k-points): 24 s on 4 vCPUs (Intel Xeon).", "Together these used 1.9 vCPU-hours."]}}